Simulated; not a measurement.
{"formula": "GdLu7O12", "space_group": "I2_12_12_1", "property": "lattice thermal conductivity", "of": {"temperature_K": 300}, "method": {"name": "the phonons' Boltzmann equation with three-phonon, four-phonon and isotope scattering but none by spins, and wave-like tunnelling between branches, on forces from r²SCAN", "program": "The DFT code, phono3py 4.13 and FourPhonon 1.3, with our own scripts for the force constants", "known_error": "In our test of r²SCAN near 300 K on 44 crystals that are bonded in three dimensions, it lay typically 13% above single crystals' measured values and 50% above polycrystals', and one in ten was off by a factor of 2. None of those was a metal or a magnet, or held hydrogen."}, "notes": ["Gd and Lu are ordered here on sites with like surroundings, over which a real sample may mix them at random. The conductivity is the ordered model's. Scattering by disorder is left out, so the disordered alloy's may be several times lower, above all where it mixes unlike masses.", "The conductivity is a mean over directions, for the perfect lattice as it is at 0 K, whether or not that survives to this temperature.", "The force constants were fitted to the forces in 70 randomly displaced supercells, with Born charges found by perturbation theory with PBEsol, on the crystal as relaxed in that.", "The forces are those of the ferromagnetic state that was calculated, at 0 K. Heat that the spins carry is left out, and so is their scattering of phonons. That scattering would lower the lattice's part, above all where the spins are disordered. In our test at 300 K, MnF₂, MnO and MnTe, and NiO and Fe₂O₃ with a U, came out at 0.7 to 1.4 times their measured conductivities, but Cr₂O₃ at 3.4 times.", "The strongest bonds set the cubic forces' share, which says little of a loosely held atom.", "The carriers' medians are weighted by the heat that each mode carries, and that of the free path needn't be the product of the other two. These medians follow whichever modes still carry the heat, so more scattering can raise them.", "Branches are counted from the lowest at each wavevector.", "The phonons' mesh has 250 wavevectors, and a listed mode's share of the heat is that of all its equivalent wavevectors together. The modes nearest Γ also stand for the longer waves that the mesh misses, so their shares, and those of the lowest frequencies, depend on the mesh.", "Tunnelling between branches is in the conductivity, and is left out of the shares of the heat and of the medians.", "An element's sites are numbered in the order in which the structure lists them.", "The heat capacity and the diffusivity too are the vibrations' alone.", "Wavevectors q are in the reciprocal axes of the conventional cell.", "The remaining notes are on the crystal's structure and ground state.", "The gap in r²SCAN is typically 20 to 30% too narrow, by our tests.", "r²SCAN can choose the wrong magnetic order, or give one to a crystal that really has none."], "caution": "The crystal's structure or ground state is in some doubt; see the notes after the results.", "structure": {"cell": {"a": 10.407, "b": 10.414, "c": 10.423}, "sites": [["Gd", "4c", 0, 0.25, 0.2182], ["Lu", "4a", 0.2847, 0, 0.25], ["Lu", "4a", 0.7811, 0, 0.25], ["Lu", "4b", 0.25, 0.2149, 0], ["Lu", "4b", 0.25, 0.7172, 0], ["Lu", "4c", 0, 0.25, 0.7169], ["Lu", "8d", 0.0015, 0.4995, 0.9973], ["O", "8d", 0.0971, 0.1419, 0.8695], ["O", "8d", 0.1006, 0.362, 0.3739], ["O", "8d", 0.1294, 0.4015, 0.6432], ["O", "8d", 0.1321, 0.0923, 0.1375], ["O", "8d", 0.1409, 0.1303, 0.5978], ["O", "8d", 0.1447, 0.3709, 0.0966]], "relaxed_in": "r²SCAN", "starting_structure": "a guess, made by putting other elements into another crystal's structure, and relaxing or resizing it with learned potentials"}, "values": {"conductivity_W_per_m_K": 12, "conductivity_by_axis_W_per_m_K": {"a": 12, "b": 12, "c": 12}, "isotopically_pure_conductivity_W_per_m_K": 12, "conductivity_in_100_nm_grains_W_per_m_K": 5.6, "conductivity_by_axis_within_one_100_nm_grain_W_per_m_K": {"a": 5.7, "b": 5.5, "c": 5.5}, "frequency_below_which_heat_is_carried_in_100_nm_grains_cm-1": {"50%": 72, "90%": 146}, "percent_of_heat_by_the_lowest_three_branches_in_100_nm_grains": 52, "lattice_thermal_diffusivity_mm2_per_s": 5.0, "isochoric_heat_capacity_MJ_per_m3_K": 2.38, "heat_carriers": {"median_free_path_nm": 140, "median_speed_km_per_s": 2.6, "median_lifetime_ps": 50, "percent_of_heat_capacity_that_carries_half_the_heat": 0.52}, "frequency_below_which_heat_is_carried_cm-1": {"50%": 47, "90%": 114}, "percent_of_heat_by_frequency_cm-1": {"0 to 40": 37, "40 to 60": 30, "60 to 80": 15, "80 to 100": 5, "100 to 120": 4, "120 to 140": 4, "140 to 160": 3, "over 160": 3}, "percent_of_heat_by_branch": {"1": 26, "2": 21, "3": 28, "4": 2, "5": 2, "6": 1, "7 to 120": 19}, "modes_that_carry_the_most_heat": [{"branch": 3, "at": "q = (0, 1/5, 0)", "equivalent_wavevectors": 2, "frequency_cm-1": 32, "speed_km_per_s": 5.0, "lifetime_ps": 140, "percent_of_heat": 3.5}, {"branch": 3, "at": "q = (1/5, 0, 0)", "equivalent_wavevectors": 2, "frequency_cm-1": 33, "speed_km_per_s": 5.0, "lifetime_ps": 140, "percent_of_heat": 3.4}, {"branch": 3, "at": "q = (0, 0, 1/5)", "equivalent_wavevectors": 2, "frequency_cm-1": 33, "speed_km_per_s": 5.0, "lifetime_ps": 140, "percent_of_heat": 3.4}, {"branch": 3, "at": "q = (1/5, 1/5, 1/5)", "equivalent_wavevectors": 8, "frequency_cm-1": 58, "speed_km_per_s": 5.0, "lifetime_ps": 38, "percent_of_heat": 2.8}, {"branch": 3, "at": "q = (0, 1/5, 1/5)", "equivalent_wavevectors": 4, "frequency_cm-1": 47, "speed_km_per_s": 5.0, "lifetime_ps": 56, "percent_of_heat": 2.4}, {"branch": 3, "at": "q = (1/5, 0, 1/5)", "equivalent_wavevectors": 4, "frequency_cm-1": 47, "speed_km_per_s": 5.0, "lifetime_ps": 55, "percent_of_heat": 2.3}, {"branch": 3, "at": "q = (1/5, 1/5, 0)", "equivalent_wavevectors": 4, "frequency_cm-1": 47, "speed_km_per_s": 5.0, "lifetime_ps": 55, "percent_of_heat": 2.3}, {"branch": 1, "at": "q = (0, 1/5, 1/5)", "equivalent_wavevectors": 4, "frequency_cm-1": 23, "speed_km_per_s": 2.5, "lifetime_ps": 200, "percent_of_heat": 2.1}], "heat_capacity_weighted_anharmonic_linewidth_percent_of_frequency": 1.3, "cubic_forces_at_classical_thermal_displacements_percent_of_harmonic": 15, "four_phonon_percent_of_heat_carrying_phonons_scattering": 2, "tunnelling_percent_of_conductivity": 6}, "ground_state": {"method": "r²SCAN", "program": "dft", "energy_above_hull_meV_per_atom": 5, "magnetic_order": "ferromagnetic", "kind_of_order_is_decided_in_this_method": false}, "notes_on_the_results": {"notes": ["The conductivity would be 2% higher without four-phonon scattering, and unchanged in the relaxation-time approximation.", "Our own correction for the longest sound waves, which phono3py's mesh samples poorly, gives 15% of the conductivity.", "The grains' walls are taken to scatter every phonon. The conductivity in grains includes 0.73 W/(m K) of tunnelling, which was calculated again with the walls' scattering added to the modes' widths. The values by axis within one grain include tunnelling.", "Tunnelling isn't calculated again for the mean values without four-phonon scattering and with one isotope of each element, but is held at 0.71 W/(m K).", "By the fitted force constants, the lowest optical mode at Γ is 83 cm⁻¹, with 92% of its kinetic energy on Lu (71% on Lu6); and the lowest mode of the waves that double the cell, at q = (1/2, 1/2, 0), is 54 cm⁻¹, with 81% of its kinetic energy on Lu (26% on Lu6 and 21% on Lu2). A mode can be low because its atoms are heavy, so these shares needn't show which atom is held most loosely.", "A separate calculation of its harmonic spectrum, by frozen waves, found no imaginary mode at its own wavevectors.", "The remaining notes are on the crystal's structure and ground state.", "The magnetic order is undecided, since the lowest states are too close to rank with confidence."]}, "run_times": {"this_property": ["Drawing of randomly displaced supercells: 6 s on 4 vCPUs (AMD EPYC).", "r²SCAN single point, 74 runs (spin-polarised): from 41 s (120 atoms, 2 k-points) to 4.1 min (200 atoms, 4 k-points) on 16 vCPUs (AMD EPYC), summing to 2.5 h.", "PBEsol single point (40 atoms, 3×3×3 k-mesh, spin-polarised): 72 s on 4 vCPUs (AMD EPYC).", "PBEsol single point (40 atoms, 72 k-points, spin-polarised): 41 s on 16 vCPUs (AMD EPYC).", "PBEsol relaxation (40 atoms, 3×3×3 k-mesh, spin-polarised, 6 steps): 95 s on 16 vCPUs (AMD EPYC).", "PBEsol single point with band energies, 3 runs (40 atoms, 72 k-points, spin-polarised): from 46 s (bands at 4 k-points) to 2.9 min (bands at 37 k-points) on 16 vCPUs (AMD EPYC), summing to 4.8 min.", "PBEsol DFPT permittivity and Born charges with their ground state (40 atoms, 3×3×3 k-mesh, further k-points of its own for the field's response, spin-polarised): 2.3 min on 16 vCPUs (AMD EPYC).", "phono3py and FourPhonon, phonon Boltzmann transport with three-phonon scattering and randomly sampled four-phonon processes, after a fit of force constants to given forces (40 atoms, 250 three-phonon q-points): 29 min on 16 vCPUs (AMD EPYC).", "Together these used 51 vCPU-hours."]}}